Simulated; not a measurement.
{"formula": "Cs2TiIBr5", "space_group": "I4mm", "property": "effective masses", "method": {"name": "r²SCAN+rVV10 without spin–orbit coupling or phonons, as the bare bands' conductivity masses, averaged over each edge's carriers at 300 K", "program": "The DFT code and BoltzTraP2 26.3.1", "known_error": "In our tests against HSE06 with spin–orbit coupling, r²SCAN's mean masses were 8% off for the electrons of 12 semiconductors and 13% off for the holes of nine, which were mostly too light."}, "notes": ["A carrier's mass is the harmonic mean over directions.", "The distance to the next band is the least at one k-point, among the states within 0.1 eV of the edge.", "Spin–orbit coupling on its heavy atoms can change the masses markedly.", "Spin–orbit coupling splits a degenerate valence top, and can make the holes' density-of-states mass lighter.", "Coordinates of k are in the reciprocal axes of the conventional cell.", "The remaining notes are on the crystal's structure and ground state.", "The gap of a halide in r²SCAN+rVV10 is typically 25 to 35% too narrow, by our tests.", "With spin–orbit coupling a gap in r²SCAN+rVV10 is usually too narrow, so it needn't be nearer the real one than the gap without."], "structure": {"cell": {"a": 7.665, "c": 10.677}, "sites": [["Cs", "4b", 0, 0.5, 0], ["Ti", "2a", 0, 0, 0.2457], ["I", "2a", 0, 0, 0.5065], ["Br", "2a", 0, 0, 0.0107], ["Br", "8c", 0.232, 0.232, 0.2509]], "relaxed_in": "r²SCAN+rVV10", "starting_structure": "a calculated one from the Alexandria database"}, "values": {"electron_mass_mₑ": 3.0, "electron_masses_by_direction_mₑ": {"in the ab plane": 3.6, "along c": 2.2}, "electron_density_of_states_mass_mₑ": 5.9, "effective_density_of_conduction_states_at_300_K_per_cm3": 3.6e+20, "conduction_bottom_at": "zone-boundary point k = (0.5, 0.5, 0)", "distance_to_the_next_conduction_band_eV": 0.0, "hole_mass_mₑ": 1.2, "hole_masses_by_direction_mₑ": {"in the ab plane": 1.6, "along c": 0.75}, "hole_density_of_states_mass_mₑ": 2.2, "effective_density_of_valence_states_at_300_K_per_cm3": 8.2e+19, "valence_top_at": "Γ", "distance_to_the_next_valence_band_eV": 0.0}, "ground_state": {"method": "r²SCAN+rVV10", "program": "dft", "energy_above_hull_meV_per_atom": 6, "magnetic_order": "none"}, "notes_on_the_results": {"notes": ["Two bands meet at the valence top, to within 5 meV."]}, "run_times": {"this_property": ["r²SCAN+rVV10 single point with band energies (9 atoms, 3×3×3 k-mesh, bands at 27 k-points): 19 s on 4 vCPUs (Intel Xeon).", "r²SCAN+rVV10 single point with band energies, 4 runs (9 atoms, 3×3×3 k-mesh): from 14 s (bands at 154 k-points) to 44 s (bands at 320 k-points) on 16 vCPUs (Intel Xeon), summing to 1.9 min.", "BoltzTraP2, band interpolation and Boltzmann transport (9 atoms, 6 bands, 406 irreducible k-points): 4 s on 4 vCPUs (AMD EPYC).", "Together these used 32 vCPU-minutes."]}}